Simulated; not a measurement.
{"formula": "MgWO4", "space_group": "P2/c", "property": "an insulator's gap by GW with its levels iterated, and r²SCAN's screening held", "method": {"name": "evGW₀, starting from the crystal as relaxed in r²SCAN", "program": "VASP 6.6.1; our DFT code", "as_run": ["evGW₀, by VASP on top of our DFT code's G₀W₀, on the structure that r²SCAN relaxed in our DFT code, without spin–orbit coupling or phonons. The levels in G are iterated, while the orbitals and the screening stay r²SCAN's."], "by_quantity": ["band gap, least direct gap: evGW₀"], "in_general": "The quasiparticle levels are put back into the Green's function until they reproduce themselves, while the orbitals and the screening stay r²SCAN's. That suits s and p semiconductors, and fails where r²SCAN's bands are poor. Spin–orbit coupling and phonons are left out. On nine simple solids it missed measured gaps, with phonons' effect removed, by 0.1 eV on average and 0.4 at worst. Our DFT code calculates the first step and VASP the further cycles. Our own scripts extrapolate the first step in plane waves and k-points, add the cycles' change, and interpolate onto denser bands."}, "notes": ["evGW₀, by VASP on top of our DFT code's G₀W₀, on the structure that r²SCAN relaxed in our DFT code, without spin–orbit coupling or phonons. The levels in G are iterated, while the orbitals and the screening stay r²SCAN's.", "Spin–orbit coupling on W can narrow the gap by tenths of an eV or more where its p or d states form a band edge, above all a degenerate one."], "structure": {"cell": {"a": 4.685, "b": 5.687, "c": 4.923, "beta": 90.5}, "sites": [["Mg", "2e", 0, 0.1712, 0.25], ["W", "2f", 0.5, 0.6827, 0.25], ["O", "4g", 0.243, 0.1229, 0.5995], ["O", "4g", 0.284, 0.3925, 0.0634]], "relaxed_in": "r²SCAN", "starting_structure": "a measured one from the Crystallography Open Database"}, "values": {"band_gap_by_evGW₀_in_eV": 5.7, "least_direct_gap_by_evGW₀_in_eV": 5.72}, "notes_on_the_results": {"notes": ["Band gap by evGW₀: 5.70 eV, indirect, from the zone-boundary point k = (0.5, 0, 0) to the zone-boundary point k = (0, 0.5, 0). The least direct gap is 5.72 eV, at the zone-boundary point k = (0, 0.5, 0). Other k-points, in another valley or along a flat band, lie so near an edge in energy that whether the gap is direct is too close to tell. Here k is in the reciprocal axes of the conventional cell.", "Between the two edge states r²SCAN gives a gap of 3.80 eV, one step of GW from it gives 5.41 and evGW₀ gives 5.70.", "One step keeps only the share Z of the correction, 0.76 at the top and 0.80 at the bottom, and iterating the levels restores part of the rest.", "Convergence: the first step is our DFT code's, extrapolated in its k-mesh and basis, with a remainder that is fitted to higher cutoffs in small cells. What the cycles add to it is VASP's, on 16 k-points with the screening cut off at 100 eV. The numerical error is about ±0.09 eV, its largest part from the first step's extrapolations."], "on_the_method": {"caveats": ["The numerical error is about ±0.09 eV, its largest part from the first step's extrapolations."], "uncertainty_of_the_calculation": {"band gap": "0.09 eV"}}}, "run_times": {"this_calculation": ["Our DFT code, G₀W₀@r²SCAN quasiparticle energies with their ground state, 6 runs (12 atoms): from 18 s (4 k-points, 346 bands, 100 eV screening cutoff) to 7.6 min (4 k-points, 1,310 bands, 260 eV screening cutoff) on 4 vCPUs (Intel Xeon), summing to 18 min.", "Our DFT code, r²SCAN single point with band energies (12 atoms, 72 k-points, bands at 10 k-points): 11 s on 4 vCPUs (Intel Xeon)."]}}